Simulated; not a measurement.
{"series": "Mo adatoms on TiN(111), with different endings", "what_changes": "the surface's ending", "about": "These values are gathered from the members' own records, and the series may have further members that aren't given here. A pair of members is compared in the methods that have both. The methods disagree on it if two put it in opposite orders, each by more than any stated margin, and it's otherwise too close to tell if one is within that margin. Signs are counted likewise. A percentage is null where the mean size is within the margin. Agreement between methods doesn't show that they're right.", "quantities": [{"quantity": "adsorption energy, in eV", "methods_and_checks": ["Plane-wave PAW in the DFT code. Sites and paths were searched on a learned potential that was corrected to each member's first method, and were converged in every semilocal one, while any hybrid's values are single points. An adsorption energy is from the clean slab and the free atom, and is negative where the atom binds. Against 26 measured adsorption energies of metal atoms, nearly all on metals, r²SCAN+rVV10's median error is 26% (0.53 eV; always guessing the measured median gives 15%), and it binds too strongly in 21. That misses our mark of 10%."], "members": [{"member": "TiN(111), with a full layer of F in the places of the next N", "note": "Its own record lists a doubt, and the adatom is only metastable on the surface. A rearranged structure has an adsorption energy of -1.07 eV in r²SCAN+rVV10.", "r²SCAN+rVV10": -0.773, "rev-vdW-DF2": -1.547, "RPBE": -0.447}, {"member": "TiN(111), with a full layer of NH in the places of the next N", "note": "Its own record lists a doubt, and the adatom is only metastable on the surface. A rearranged structure has an adsorption energy of -4.44 eV in r²SCAN+rVV10. Its lowest site has opened a bond of the surface's caps.", "r²SCAN+rVV10": -3.762, "rev-vdW-DF2": -4.813, "RPBE": -3.66}, {"member": "TiN(111), with a full layer of O in the places of the next N", "r²SCAN+rVV10": -2.648, "rev-vdW-DF2": -3.726, "RPBE": -2.508}, {"member": "TiN(111), with a full layer of O in the places of the next N, and H on one O in three", "note": "Its own record lists a doubt, and the adatom is only metastable on the surface. A rearranged structure has an adsorption energy of -3.90 eV in r²SCAN+rVV10. Its lowest site has opened a bond of the surface's caps.", "r²SCAN+rVV10": -3.03, "rev-vdW-DF2": -3.915, "RPBE": -2.66}, {"member": "bare TiN(111), ending in Ti", "note": "Its own record lists a doubt.", "rev-vdW-DF2": -4.927, "r²SCAN+rVV10": -3.976, "RPBE": -3.922}], "agreement": {"margin": 0.02, "all methods": {"on_each_member's_sign": {"agree": 5, "disagree": 0}, "on_each_pair's_order": {"agree": 10, "disagree": 0}}, "rev-vdW-DF2 against r²SCAN+rVV10": {"on_each_member's_sign": {"agree": 5, "disagree": 0}, "on_each_pair's_order": {"agree": 10, "disagree": 0}, "mean_difference": -0.948, "mean_absolute_difference_as_percent_of_the_mean_size": 33.4, "mean_absolute_difference_in_changes_between_members_as_percent_of_their_mean_size": 10.3}, "RPBE against r²SCAN+rVV10": {"on_each_member's_sign": {"agree": 5, "disagree": 0}, "on_each_pair's_order": {"agree": 10, "disagree": 0}, "mean_difference": 0.198, "mean_absolute_difference_as_percent_of_the_mean_size": 7.0, "mean_absolute_difference_in_changes_between_members_as_percent_of_their_mean_size": 11.4}}}, {"quantity": "barrier for hopping, in the easiest direction, in eV", "methods_and_checks": ["Plane-wave PAW in the DFT code. Sites and paths were searched on a learned potential that was corrected to each member's first method, and were converged in every semilocal one, while any hybrid's values are single points. A barrier for hopping is the highest saddle on the lowest route that was found from the adatom's lowest site to a copy of it, less that site's energy. On flat faces, mostly of metals, r²SCAN+rVV10's barriers have a median error of 26% against 87 measurements, which misses our mark of 20%. Only 9 of them weren't on metals."], "members": [{"member": "TiN(111), with a full layer of O in the places of the next N", "r²SCAN+rVV10": 0.871, "rev-vdW-DF2": 1.366, "RPBE": 1.045}, {"member": "bare TiN(111), ending in Ti", "note": "Its own record lists a doubt.", "rev-vdW-DF2": 0.208, "r²SCAN+rVV10": 0.193, "RPBE": 0.202}], "agreement": {"margin": 0.02, "all methods": {"on_each_member's_sign": {"agree": 2, "disagree": 0}, "on_each_pair's_order": {"agree": 1, "disagree": 0}}, "rev-vdW-DF2 against r²SCAN+rVV10": {"on_each_member's_sign": {"agree": 2, "disagree": 0}, "on_each_pair's_order": {"agree": 1, "disagree": 0}, "mean_difference": 0.255, "mean_absolute_difference_as_percent_of_the_mean_size": 47.9, "mean_absolute_difference_in_changes_between_members_as_percent_of_their_mean_size": 70.8}, "RPBE against r²SCAN+rVV10": {"on_each_member's_sign": {"agree": 2, "disagree": 0}, "on_each_pair's_order": {"agree": 1, "disagree": 0}, "mean_difference": 0.0915, "mean_absolute_difference_as_percent_of_the_mean_size": 17.2, "mean_absolute_difference_in_changes_between_members_as_percent_of_their_mean_size": 24.3}}}]}